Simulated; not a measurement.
{"fragment": "O", "formula": "O", "covered_by": "hfac*, 2 in the cell, or 1.3 a nm²", "abbreviations": {"hfac": "hexafluoroacetylacetonate, C5HO2F6"}, "face": "Ru(0001)", "about": "Part of a network of reactions for the thermal atomic layer deposition of Ru on itself. The slab was cut from the crystal at rev-vdW-DF2's lattice (a = 2.711, c = 4.276 Å), and is 6.4 Å thick, with its lowest 50% of atoms held. In rev-vdW-DF2's tests of this slab with Cl, CO and an adatom, a finer k-mesh than the energies' moved an energy of adsorption by up to 0.01 eV (0.5%), a wider cell (where the site was the same) by 0.01 eV (0.6%), and more held layers by 0.07 eV (3.3%), where the percentages are of those energies' mean size.", "method": "Plane-wave PAW DFT in our DFT code. rev-vdW-DF2 made the structures and vibrations, from starts that learned potentials proposed, and r²SCAN+rVV10, optB88-vdW and RPBE are single points on those structures. optB88-vdW is close kin to rev-vdW-DF2, so their agreement shows little. RPBE has no dispersion, so it binds large fragments too weakly, to the slab and to each other. A star marks what is adsorbed. Energies are electronic, with no zero-point energy unless they say so. PET-MAD ran with D3 dispersion. The slab is Ru100, with its lowest 50 atoms held, in a cell of 1.59 nm² by 25 Å, with a dipole correction. Its k-mesh is 2×2 shifted for structures and 3×3 shifted for energies, which are extrapolated from a Gaussian smearing of 0.2 eV. Each energy had a search for lower electronic states. rev-vdW-DF2's also tested for a magnet, and the other methods have spin only where it found one. In a bond or a structure the slab's atoms are marked (s) and the layer's (l), and z is from the slab's highest atom under the layer alone. Atoms count as bonded within 1.22 times the sum of their covalent radii plus 0.1 Å, and hollows of different stacking aren't told apart. Wavenumbers are with the slab held still, so by the reduced mass the stretch of a bond to one of its atoms is too low, by up to about half where that atom is much the lighter. The layer is held still too, so the stretch of a heavy atom's bond to one of its light atoms can be several times too low. The layer's copies are spectators, and whatever the equation names is added to them. Every structure has that same count, which stay whole on the slab but are arranged anew, and its energy is taken against the layer alone, as its own search arranged it, which needn't be the lowest way. What is added can squeeze the spectators into the rest of a small cell, which can cost more than on a wide face at this coverage. Only a metal atom that is added, bare or in a complex, may bond to spectators, and not if one of its ligands is their like. Any other bond to one counts as another species, and so as another step. Whether such a layer would form, or last at a process's temperature, isn't tested here.", "the_layer_alone_in_rev-vdW-DF2": {"copies_by_their_bonds": {"C to 1 Ru (×2); C to 2 Ru; O to 2 Ru (×2)": 2}}, "known_errors": ["Against 9 binding energies of H, O and small molecules on Ru, Rh and Ir, derived from measurements, the mean absolute error was 0.33 eV (29% of the mean size) in rev-vdW-DF2, 0.49 (43%) in r²SCAN+rVV10, 0.33 (29%) in optB88-vdW and 0.29 (25%) in RPBE. In rev-vdW-DF2, all of them were too strong. RPBE's error is mostly that of NH₃ and two alkanes, which it binds too weakly or not at all. In rev-vdW-DF2, 7 differences between them of over 0.2 eV (0.61 on average) were 25% off, and 100% had the right sign. So rev-vdW-DF2 missed our pass mark (0.2 eV and 25%, with differences under 50% off and 85% right in sign). Trends between faces are barely tested. No measured case had a halogen, a precursor or a large ligand, or was on Mo or a compound.", "That check is of clean faces. Among spectators only two values were checked, water's binding among O on Ru and CO's barrier to burning among O on Rh (with 0.44 of a layer, against the measured 0.5), and the mean absolute error was 0.18 eV (20% of the mean size) in rev-vdW-DF2, 0.33 (37%) in r²SCAN+rVV10, 0.18 (21%) in optB88-vdW and 0.27 (30%) in RPBE. These are too few for a pass.", "A lower arrangement may exist. A fragment that is no step's reactant has seldom had such a start.", "Of 161 random states and tops on covered faces, a search twice as long from another seed found one lower by over 0.1 eV for 29 (18%), by 1.12 eV at most, and only a higher one for 25. It found one for 1 of the 2 that had none.", "In 14 random cases with no spin in the narrower cells, VASP's r²SCAN+rVV10 gave the saddles' heights over their two ends within 0.008 eV of this program's on average (1.0% of their mean size), and 0.04 eV at worst."], "search": "The learned potential PET-MAD relaxed 73 starts, and then 32 changes to the lowest. Some were set aside, as a spectator broke up (2 starts). Another learned potential relaxed the lowest again. DFT relaxed 4 of the proposed structures.", "reaction": "H2O(g) → O* + H2(g)", "its_energy_eV": {"covered": {"rev-vdW-DF2": -0.71, "r²SCAN+rVV10": -0.77, "optB88-vdW": -0.76, "RPBE": -0.25, "range": "0.52 eV, 84% of their mean size (0.06 eV without RPBE)", "signs": "agree"}, "clean": {"rev-vdW-DF2": -0.63, "r²SCAN+rVV10": -0.72, "optB88-vdW": -0.68, "RPBE": -0.18}}, "rise_from_the_clean_face_eV": {"rev-vdW-DF2": -0.07, "r²SCAN+rVV10": -0.05, "optB88-vdW": -0.07, "RPBE": -0.07, "range": "0.02 eV, of values near zero (0.02 eV without RPBE)", "signs": "agree"}, "in_rev-vdW-DF2": {"bonded": "O to 3 Ru", "bonded_on_the_clean_face": "O to 3 Ru", "bonds_to_the_slab_Å": {"O1–Ru(s)": [1.99, 1.99, 1.99]}, "bader_charge_e": -0.86, "work_function_eV": {"the_layer_alone": 5.59, "with_it": 5.64}, "wavenumbers_cm-1": "389 394 477", "to_the_nearest_spectators_Å": ["O1–F(l) 4.01", "O1–F(l) 5.14"], "structure_Å": "O1 0.00 0.00 1.08; Ru(s) -1.43 -0.81 -0.04; Ru(s) 0.01 1.64 -0.04; Ru(s) 1.43 -0.82 -0.03; F(l) -3.65 0.14 2.75; F(l) 3.19 -3.74 2.59"}, "notes": ["Some of the clean face's values are from a cell of another width."], "run_times": ["a search for a fragment's layers with the learned potential PET-MAD (212 atoms): 6,185 s on 16 vCPUs (AMD EPYC).", "anneals by molecular dynamics, and relaxations with a learned potential, and not DFT (128 atoms): 89 s on one shared H100.", "relaxations with a learned potential, and not DFT, 2 runs (128 to 129 atoms): 2 s each on one shared H100.", "rev-vdW-DF2 relaxation of a slab in our DFT code, 8 runs (128 to 129 atoms): 158 to 645 s each on 16 vCPUs (AMD EPYC, Intel Xeon).", "a run of our DFT code that needed more memory, 2 runs (128 to 129 atoms): 363 to 976 s each on 16 vCPUs (AMD EPYC).", "rev-vdW-DF2 single point on a slab in our DFT code, with a search for lower electronic states, 2 runs (128 to 129 atoms): 447 to 965 s each on 32 vCPUs (AMD EPYC, Intel Xeon).", "a search for a fragment's poses with the learned potential PET-MAD (101 atoms): 40 s on 16 vCPUs (AMD EPYC).", "a search for a fragment's poses among spectators with the learned potential PET-MAD (129 atoms): 528 s on 16 vCPUs (Intel Xeon).", "rev-vdW-DF2 single point on a slab in our DFT code, with a search for lower electronic states, 2 runs (128 atoms): 69 to 893 s each on 16 vCPUs (AMD EPYC).", "r²SCAN+rVV10 single point on a slab in our DFT code, with a search for lower electronic states, 2 runs (128 to 129 atoms): 451 to 574 s each on 16 vCPUs (AMD EPYC, Intel Xeon).", "optB88-vdW single point on a slab in our DFT code, with a search for lower electronic states, 2 runs (128 to 129 atoms): 141 to 306 s each on 16 vCPUs (AMD EPYC, Intel Xeon).", "RPBE single point on a slab in our DFT code, with a search for lower electronic states, 2 runs (128 to 129 atoms): 96 to 119 s each on 16 vCPUs (AMD EPYC).", "rev-vdW-DF2 force constants of an adsorbate by finite differences in our DFT code (129 atoms): 215 s on 16 vCPUs (AMD EPYC)."]}